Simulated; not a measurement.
{"formula": "Ag5SbS6", "space_group": "C2/m", "property": "electric field gradients and quadrupole couplings", "method": {"name": "r²SCAN", "program": "dft", "known_error": "In our tests on 74 crystals, 83 quadrupole couplings of various elements lay typically 10% from the measured ones, and within 25% four times in five, though small ones can be far off."}, "notes": ["The gradients are for atoms at rest. Vzz is the tensor's principal value of largest size. A coupling is the size of eQVzz/h, for the isotope's tabulated quadrupole moment Q (Stone, IAEA, INDC(NDS)-0833, 2021). A site's number counts its element's sites in the structure's order.", "Spin–orbit coupling is left out, which can move the gradients at and beside Sb. In our tests it moved some heavy elements' by next to nothing, and Bi's in Bi₂Se₃ by over half."], "values": {"sites": {"Ag1": {"Vzz_1e21_V_per_m2": 4.16, "asymmetry": 0.44}, "Ag2": {"Vzz_1e21_V_per_m2": -6.28, "asymmetry": 0.24}, "Ag3": {"Vzz_1e21_V_per_m2": 4.11, "asymmetry": 0.36}, "Sb": {"Vzz_1e21_V_per_m2": 1.48, "asymmetry": 0.71, "Vzz_axis": "at 76° to its shortest bond (to S)", "isotope": "121Sb", "quadrupole_coupling_size_MHz": 19.4, "highest_NQR_line_MHz": 5.4}, "S1": {"Vzz_1e21_V_per_m2": 5.84, "asymmetry": 0.17, "isotope": "33S", "quadrupole_coupling_size_MHz": 9.81, "highest_NQR_line_MHz": 4.93}, "S2": {"Vzz_1e21_V_per_m2": 6.73, "asymmetry": 0.66, "isotope": "33S", "quadrupole_coupling_size_MHz": 11.3, "highest_NQR_line_MHz": 6.05}}}, "structure": {"cell": {"a": 6.713, "b": 11.252, "c": 6.615, "beta": 111.4}, "sites": [["Ag", "2a", 0, 0, 0], ["Ag", "4g", 0, 0.3451, 0], ["Ag", "4h", 0, 0.1724, 0.5], ["Sb", "2d", 0, 0.5, 0.5], ["S", "4i", 0.2422, 0, 0.7059], ["S", "8j", 0.2201, 0.3412, 0.7596]], "relaxed_in": "r²SCAN", "starting_structure": "a calculated one from the Alexandria database"}, "ground_state": {"method": "r²SCAN", "program": "dft", "energy_above_hull_meV_per_atom": 38, "magnetic_order": "none"}, "notes_on_the_results": {"notes": ["By Löwdin's projections, Sb's p orbital along the axis of Vzz holds 0.81 electrons, and the two across it 0.81 each on average. These counts move charge from anions to cations, so they compare only between sites with like neighbours, and to about 0.03 electron. In our tests an imbalance of under 0.2 electron followed the gradient poorly.", "At Ag1, Ag2, Ag3, S1 and S2, a coarser mesh of k-points may change the gradient by up to a quarter, or by 0.04 × 10²¹ V/m² where it is small."]}, "run_times": {"this_property": ["r²SCAN single point with electric field gradients, 2 runs (12 atoms): 11 s (448 k-points) and 41 s (768 k-points) on 16 vCPUs.", "r²SCAN single point (12 atoms, 448 k-points): 33 s on 16 vCPUs (Intel Xeon).", "Together these used 23 vCPU-minutes."]}}